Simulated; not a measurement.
{"formula": "RbK2HgF6", "space_group": "P2_1/c", "property": "magnetic ordering temperature, exchange couplings and magnons", "method": {"name": "r²SCAN fit to collinear orders' energies, with a classical Monte Carlo", "program": "The DFT code and UppASD 6.0.2", "known_error": "Our tests had too few crystals with such spins to give its error."}, "notes": ["These values belong to the calculated collinear order, which may well not be the real one, and another order would have others.", "The couplings are from the energies of collinear orders, with the relaxed crystal held. 17 runs were made, in cells of up to 40 atoms. The k-meshes have 30 to 60 points.", "The Curie–Weiss temperature is much rougher than an ordering temperature, and can have the wrong sign where couplings compete.", "A coupling's neighbours are the number of such pairs that an atom of its first site has, on average.", "With the same couplings, quantum spins S would have mean-field and Curie–Weiss temperatures (S + 1)/S times as large as these classical ones.", "The values leave out spin–orbit coupling.", "The remaining notes are on the crystal's structure and ground state.", "r²SCAN can choose the wrong magnetic order, or give one to a crystal that really has none."], "caution": "Some of these results are doubtful; see the notes after them.", "values": {"neel_temperature_K": 2.2, "mean_field_temperature_K": 2.9, "curie_weiss_temperature_K": -0.85, "model_keeps_the_order": true, "magnon_bandwidth_meV": 2.0, "mean_spins_with_what_they_induce_μB": {"Hg": 1.0}, "chief_couplings": [{"pair": "Hg–Hg", "distance_Å": 6.31, "neighbours": 4, "spins": "parallel", "J_meV": 0.06}, {"pair": "Hg–Hg", "distance_Å": 6.36, "neighbours": 2, "spins": "opposed", "J_meV": 0.0}, {"pair": "Hg–Hg", "distance_Å": 6.57, "neighbours": 4, "spins": "opposed", "J_meV": 0.0}, {"pair": "Hg–Hg", "distance_Å": 6.81, "neighbours": 2, "spins": "parallel", "J_meV": 0.01}, {"pair": "Hg–Hg", "distance_Å": 8.9, "neighbours": 2, "spins": "opposed", "J_meV": -0.02}, {"pair": "Hg–Hg", "distance_Å": 9.31, "neighbours": 2, "spins": "opposed", "J_meV": -0.22}]}, "structure": {"cell": {"a": 6.36, "b": 6.805, "c": 10.632, "beta": 123.36}, "sites": [["Rb", "2a", 0, 0, 0], ["K", "4e", 0.2083, 0.0512, 0.7339], ["Hg", "2d", 0.5, 0, 0.5], ["F", "4e", 0.1967, 0.1641, 0.4703], ["F", "4e", 0.2099, 0.7371, 0.3906], ["F", "4e", 0.4212, 0.0924, 0.2898]], "relaxed_in": "r²SCAN", "starting_structure": "a calculated one from the Alexandria database"}, "ground_state": {"method": "r²SCAN", "program": "dft", "energy_above_hull_meV_per_atom": 14, "magnetic_order": "antiferromagnetic", "kind_of_order_is_decided_in_this_method": false}, "notes_on_the_results": {"notes": ["No d or f shell in it has a moment of over 0.25 μB, so the model takes the atoms with the largest moments for its spins. Such moments needn't act as rigid spins, so its temperatures may be far off.", "They are fitted to E = −Σ J e·e over pairs of unit vectors, so a positive J favours parallel spins. There are 6 couplings, out to 9.3 Å, which take in those of longer bonds. The fit has no separate term for one bond within that reach, at 9.31 Å, so its coupling is either missing or taken in by others. The fit misses the energies by 0.00 meV per spin, where those energies span 0.73 meV per spin.", "All of one atom's couplings add up to: Hg +0.75 meV. In such a sum each counts as positive where it favours this order. In the model, parallel spins lie 0.48 meV per spin above this order, with the structure held.", "In the model this order is stable against every small turn, so no spiral, canting or other order lies lower.", "The order's stiffness depends on distant couplings, which stand in for all longer ones, so the Monte Carlo's figure is rough.", "The magnons are from linear spin-wave theory without anisotropy, and long waves travel at 1.0 km/s in the fastest direction and 0.60 in the slowest. But the long waves depend too much on distant couplings for that to be given as a value.", "The remaining notes are on the crystal's structure and ground state.", "The magnetic order is undecided, since the lowest states are too close to rank with confidence.", "The gap depends on the order: in r²SCAN and on the same k-points, another state, with a net moment of 1.0 μB per formula unit, has a gap that is 0.11 eV narrower.", "In r²SCAN, a gap as narrow as this crystal's is often half the real one, or less."]}, "run_times": {"this_property": ["r²SCAN single point, 17 runs (spin-polarised): from 15 s (20 atoms, 60 k-points) to 56 s (40 atoms, 32 k-points) on 16 vCPUs, summing to 9.8 min.", "UppASD, classical Heisenberg Monte Carlo temperature scan with the model's ground state and spin waves (4 spins and 32 couplings per cell, supercells of some thousands of spins): 16 s on 16 vCPUs (Intel Xeon).", "Together these used 2.7 vCPU-hours."]}}